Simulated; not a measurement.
{"formula": "MgAl2O4", "space_group": "Fd-3m", "property": "a dopant's or impurity's charge states, levels and formation energy", "of": {"defect": "Zr on Al's site"}, "series": ["Guests on Al's site in MgAl2O4 (Fd-3m)", "Zr on Al's site in different crystals"], "results": {"r²SCAN": {"method": {"name": "r²SCAN supercell at one k-point, searched from several starting structures in PBEsol, corrected for its size, and set against HSE06's band edges, with the energies of the states that are stable or nearly so from a larger supercell of 182 atoms", "program": "VASP 6.6.1 for the supercells and the alignment of the band edges, and our DFT code for the host's permittivities, gap in HSE06 and competing phases, with our own scripts for the search, the relaxations and the size correction", "known_error": "As it's run here, against 33 measured levels of 4d and 5d metals on a site (21 in Si or Ge), this method was 0.18 eV off on average, or 14% of the gap (35% at worst), and mostly too high, where guessing mid-gap is 26% off. Any that it didn't find in the gap (5) count as at its edge. That passed our mark. As it's run here, 16 levels of single donors were 0.12 eV from measured ones on average, or 39% of their mean depth. It gave no value for 4 more, which may be the harder ones. The tests of the method as it's run here weren't blind: the calculation, and our rules for which values count, were refined after results on those cases had been seen, though nothing was fitted to them. With earlier builds and no larger supercell, a blind test missed our pass mark on 20 donors, whose depths were 0.15 eV from measured ones on average (75% of the mean depth). Formation energies were checked only for 8 interstitial 3d metals in Si, and were 0.43 eV (16%) from measured ones on average, and mostly too low.", "formation_energies": "They are VASP's, all lowered by 0.07 eV, which is our DFT code's difference from it on single points at a charge of +1, each with its own elements. That is because VASP's PAW files here are lighter."}, "values": {"host_band_gap_in_HSE06_eV": 7.18, "stable_charges": [1, 0, -1], "transition_levels": [{"charges": "+1/0", "above_valence_band_eV": 5.8, "below_conduction_band_eV": 1.38}, {"charges": "0/-1", "above_valence_band_eV": 6.68, "below_conduction_band_eV": 0.5}], "formation_energy_with_fermi_level_at_valence_band_top_eV": {"+1": -3.06, "0": 2.74, "-1": 9.42, "-2": 16.75}, "formation_energy_with_fermi_level_in_mid_gap_eV": 0.53, "growth_for_these_energies": {"favours_the_defect": "most", "chemical_potentials_from_elements_at_0_K_eV": {"Zr": -0.75, "Al": -0.55}, "in_equilibrium_with": ["solid ZrAl₂ from the Materials Project", "solid MgO from the Materials Project", "solid ZrO₂ from the Materials Project"]}, "unpaired_electrons": {"+1": 0, "0": 1, "-1": 2}}, "bader_charges": {"method": "Bader's partition of r²SCAN's density in our DFT code, on VASP's structures and spins, in units of e. They are usually much smaller than formal charges.", "by_the_cell's_charge": {"+1": {"guest": 2.66, "atom_that_it_replaces": 2.59, "nearest_neighbours": [{"element": "O", "count": 6, "mean_charge": -1.61, "in_the_perfect_crystal": -1.73}]}, "0": {"guest": 2.13, "atom_that_it_replaces": 2.59, "nearest_neighbours": [{"element": "O", "count": 6, "mean_charge": -1.66, "in_the_perfect_crystal": -1.73}]}, "−1": {"guest": 1.6, "atom_that_it_replaces": 2.59, "nearest_neighbours": [{"element": "O", "count": 6, "mean_charge": -1.7, "in_the_perfect_crystal": -1.73}]}}}, "second_code": {"method": "Our DFT code repeated the stable states in r²SCAN as single points on VASP's structures and spins, with its own PAW files and its own energies of the elements. It then searched each for a lower electronic state, with the spin free and the atoms held. The structures, the band edges, any change in a larger supercell and any hydrogen-like estimate are taken from the first calculation, so those aren't checked.", "levels_above_valence_band": {"(+1/0)": {"VASP_eV": 5.8, "dft_eV": 5.83, "difference_as_percent_of_the_gap": 0.4}, "(0/−1)": {"VASP_eV": 6.68, "dft_eV": 6.68, "difference_as_percent_of_the_gap": 0.0}}, "formation_energy_from_the_elements_in_mid_gap": {"VASP_eV": 0.39, "dft_eV": 0.32, "difference_as_percent": -18.0}, "search_by_charge": {"+1": "It found no state more than 0.05 eV lower.", "0": "It found no state more than 0.05 eV lower.", "−1": "It found no state more than 0.05 eV lower."}}, "g0w0": {"method": "Our DFT code ran G₀W₀ from r²SCAN, without spin–orbit coupling, on the host's own cell, with a k-mesh of 3×3×3, and on the defect's closed shells, with the supercell's 84 sites and one k-point. A closed shell's quasiparticle gives the level with the atoms held, and our own code corrects that for the cell's size, taking its charge as a point. VASP's energy of the relaxation that follows is added where an electron leaves, and subtracted where one arrives. A level that takes several electrons at once is the mean of its steps. These levels weren't converged in the cell's size or checked against measurements, and a d or f level can depend strongly on the functional from which G₀W₀ starts.", "host's_gap_eV": 8.76, "levels": {"(+1/0)": {"r²SCAN's_level_as_percent_of_HSE06's_gap": 81, "G₀W₀'s_level_above_its_valence_band_eV": 6.55, "as_percent_of_its_gap": 75, "steps": [{"from_charge": 1, "to_charge": 0, "G₀W₀'s_level_with_the_atoms_held_eV": 7.81, "r²SCAN's_relaxation_energy_eV": 1.23, "change_in_a_larger_supercell_eV": -0.02}]}}}}, "HSE06": {"method": {"name": "HSE06 supercell at one k-point, with the atoms relaxed from where r²SCAN left them after a search in PBEsol, and corrected for its size, with r²SCAN's changes of energy in a larger supercell of 182 atoms", "program": "Our DFT code, after the semilocal runs in VASP 6.6.1, with our own scripts for the search, the relaxations and the size correction", "known_error": "As it's run here, against 33 measured levels of 4d and 5d metals on a site (21 in Si or Ge), this method was 0.12 eV off on average, or 10% of the gap (32% at worst), and mostly too high, where guessing mid-gap is 26% off. Any that it didn't find in the gap (6) count as at its edge. That passed our mark. As it's run here, 19 levels of single donors were 0.10 eV from measured ones on average, or 32% of their mean depth. It gave no value for 1 more, which may be the harder ones. The tests of the method as it's run here weren't blind: the calculation, and our rules for which values count, were refined after results on those cases had been seen, though nothing was fitted to them. With an earlier build of VASP, no larger supercell and the atoms held, a blind test missed our pass mark on 20 donors, whose depths were 0.13 eV from measured ones on average (59% of the mean depth)."}, "values": {"host_band_gap_eV": 7.18, "stable_charges": [1, 0, -1], "transition_levels": [{"charges": "+1/0", "above_valence_band_eV": 5.73, "below_conduction_band_eV": 1.45}, {"charges": "0/-1", "above_valence_band_eV": 6.69, "below_conduction_band_eV": 0.49}], "capture_of_a_carrier": {"charge_before": 0, "captures": "hole", "zero_phonon_line_eV": 5.73, "relaxation_energy_eV": 1.23, "mean_phonon_energy_meV": 79, "huang_rhys_factor": 15.6, "classical_barrier_to_nonradiative_capture_eV": 4.11, "emission_peak_if_radiative_eV": 4.5, "emission_width_at_300_K_eV": 0.77}}}, "DD-RSH-CAM": {"method": {"name": "DD-RSH-CAM supercell at one k-point, with the atoms relaxed from where r²SCAN left them after a search in PBEsol, and corrected for its size, with r²SCAN's changes of energy in a larger supercell of 182 atoms", "program": "Our DFT code, after the semilocal runs in VASP 6.6.1, with our own scripts for the search, the relaxations and the size correction", "known_error": "As it's run here, against 31 measured levels of 4d and 5d metals on a site (21 in Si or Ge), this method was 0.17 eV off on average, or 13% of the gap (32% at worst), and mostly too high, where guessing mid-gap is 25% off. Any that it didn't find in the gap (6) count as at its edge. That passed our mark. It gave no value for 2 more. As it's run here, 20 levels of single donors were 0.15 eV from measured ones on average, or 50% of their mean depth, and mostly too deep. The tests of the method as it's run here weren't blind: the calculation, and our rules for which values count, were refined after results on those cases had been seen, though nothing was fitted to them. With an earlier build of VASP, no larger supercell and the atoms held, a blind test missed our pass mark on 17 donors, whose depths were 0.19 eV from measured ones on average (79% of the mean depth)."}, "values": {"host_band_gap_eV": 9.23, "stable_charges": [1, 0, -1, -2], "transition_levels": [{"charges": "+1/0", "above_valence_band_eV": 7.12, "below_conduction_band_eV": 2.11}, {"charges": "0/-1", "above_valence_band_eV": 8.19, "below_conduction_band_eV": 1.05}, {"charges": "-1/-2", "above_valence_band_eV": 8.83, "below_conduction_band_eV": 0.4}], "capture_of_a_carrier": {"charge_before": 0, "captures": "hole", "zero_phonon_line_eV": 7.12, "relaxation_energy_eV": 1.3, "mean_phonon_energy_meV": 81, "huang_rhys_factor": 16.0, "classical_barrier_to_nonradiative_capture_eV": 6.48, "emission_peak_if_radiative_eV": 5.82, "emission_width_at_300_K_eV": 0.8}}}}, "formation_energy_from_the_elements_in_mid_gap": {"about": "The guest comes from its element at 0 K, and any atom that it replaces returns to its own, so no compound limits their chemical potentials. The Fermi level is in the middle of HSE06's gap, and each method has its own lowest charge there. The elements have r²SCAN's structures and magnetic orders in each method, but for weak moments and moves worth under 0.05 eV, and any change that r²SCAN found in a larger supercell is added in each. Unless it's noted otherwise, the r²SCAN and rev-vdW-DF2 values are VASP's, shifted by our DFT code's difference from it on single points in r²SCAN. The HSE06 value comes from the same code and supercells as its levels, with no dispersion forces. The rev-vdW-DF2 value comes from single points in VASP on r²SCAN's structures and spins, at each charge within 0.5 eV of the lowest in r²SCAN. HSE06's and rev-vdW-DF2's formation energies haven't been checked against measurements. HSE06's value rests on elemental Zr, and a hybrid is poorly suited to a metal with partly filled d bands.", "r²SCAN": {"program": "VASP, shifted towards our DFT code", "charge": 1, "energy_eV": 0.32}, "HSE06": {"program": "our DFT code", "charge": 1, "energy_eV": 0.24, "by_charge_with_fermi_level_at_valence_band_top_eV": {"+1": -3.35, "0": 2.38, "−1": 9.07}}, "rev-vdW-DF2": {"program": "VASP, shifted towards our DFT code", "charge": 1, "energy_eV": 0.53}, "agreement": {"on_the_sign": "they agree", "spread_eV": 0.29, "spread_as_percent_of_the_mean_size": 80}}, "explaining_quantities": {"about": "These are for the first supercell, and the charges that came out stable, except those whose energy is only an estimate. Each functional relaxes from the last one's structure, and stops once it's predicted to gain under 8 meV more (16 in r²SCAN, after its first step), so distances may be a few hundredths of an Å off its own minimum, or still the last one's. One k-point can split bonds that should be equal, by as much as 6% for a soft centre in a narrow gap, and so a splitting of that size doesn't show a real distortion. A guest's move off its site may be false too. Orbitals are Kohn–Sham ones at the supercell's one k-point, which misses the band edges, and count from that functional's own valence-band top with no correction for the cell's charge, so they aren't transition levels. The nearest atoms needn't all be bonded.", "host_band_edges_on_r²SCAN's_structure_with_the_mean_potentials_aligned": {"r²SCAN": {"valence_band_top_eV": 0.0, "conduction_band_bottom_eV": 6.2}, "HSE06": {"valence_band_top_eV": -0.86, "conduction_band_bottom_eV": 6.32}}, "host_static_permittivity_in_r²SCAN_principal_values": [8.0, 8.0, 8.0], "r²SCAN": {"moments_and_shares": "within VASP's atomic spheres", "nearest_atoms_of_the_replaced_atom_Å": {"O": [1.92, 1.92, 1.92, 1.92, 1.92, 1.92]}, "by_charge": {"+1": {"no_atom_moved_in_this_functional": true, "nearest_atoms_Å": {"O": [2.06, 2.06, 2.06, 2.06, 2.06, 2.06]}, "guest_off_its_site_Å": 0.0, "largest_move_of_a_host_atom_Å": 0.16, "the_cell's_moment_μB": 0, "highest_filled_orbital": {"eV": -0.12, "percent_on_the_guest": 0}, "lowest_empty_orbital": {"eV": 5.39, "percent_on_the_guest": 84}}, "0": {"nearest_atoms_Å": {"O": [2.12, 2.13, 2.16, 2.16, 2.17, 2.18]}, "guest_off_its_site_Å": 0.01, "largest_move_of_a_host_atom_Å": 0.29, "the_cell's_moment_μB": 1, "moment_on_the_guest_μB": 0.65, "highest_filled_orbital": {"eV": 4.93, "percent_on_the_guest": 80}, "lowest_empty_orbital": {"eV": 5.82, "percent_on_the_guest": 84}}, "-1": {"nearest_atoms_Å": {"O": [2.19, 2.19, 2.2, 2.2, 2.28, 2.3]}, "guest_off_its_site_Å": 0.08, "largest_move_of_a_host_atom_Å": 0.46, "the_cell's_moment_μB": 2, "moment_on_the_guest_μB": 1.12, "highest_filled_orbital": {"eV": 5.24, "percent_on_the_guest": 83}, "lowest_empty_orbital": {"eV": 6.22, "percent_on_the_guest": 81}}}}, "HSE06": {"moments_and_shares": "Hirshfeld's and Voronoi's, in our DFT code", "nearest_atoms_of_the_replaced_atom_Å": {"O": [1.92, 1.92, 1.92, 1.92, 1.92, 1.92]}, "by_charge": {"+1": {"nearest_atoms_Å": {"O": [2.05, 2.05, 2.05, 2.05, 2.05, 2.05]}, "guest_off_its_site_Å": 0.0, "largest_move_of_a_host_atom_Å": 0.14, "the_cell's_moment_μB": 0, "highest_filled_orbital": {"eV": -0.13, "percent_on_the_guest": 0}, "lowest_empty_orbital": {"eV": 6.8, "percent_on_the_guest": 61}}, "0": {"nearest_atoms_Å": {"O": [2.09, 2.09, 2.15, 2.15, 2.15, 2.16]}, "guest_off_its_site_Å": 0.0, "largest_move_of_a_host_atom_Å": 0.27, "the_cell's_moment_μB": 1, "moment_on_the_guest_μB": 0.67, "highest_filled_orbital": {"eV": 5.37, "percent_on_the_guest": 61}, "lowest_empty_orbital": {"eV": 7.3, "percent_on_the_guest": 51}}, "-1": {"nearest_atoms_Å": {"O": [2.17, 2.17, 2.18, 2.18, 2.26, 2.27]}, "guest_off_its_site_Å": 0.08, "largest_move_of_a_host_atom_Å": 0.44, "the_cell's_moment_μB": 2, "moment_on_the_guest_μB": 1.22, "highest_filled_orbital": {"eV": 5.8, "percent_on_the_guest": 48}, "lowest_empty_orbital": {"eV": 7.64, "percent_on_the_guest": 50}}}}, "DD-RSH-CAM": {"moments_and_shares": "Hirshfeld's and Voronoi's, in our DFT code", "nearest_atoms_of_the_replaced_atom_Å": {"O": [1.91, 1.91, 1.91, 1.91, 1.91, 1.91]}, "by_charge": {"+1": {"nearest_atoms_Å": {"O": [2.05, 2.05, 2.05, 2.05, 2.05, 2.05]}, "guest_off_its_site_Å": 0.0, "largest_move_of_a_host_atom_Å": 0.15, "the_cell's_moment_μB": 0, "highest_filled_orbital": {"eV": -0.14, "percent_on_the_guest": 0}, "lowest_empty_orbital": {"eV": 9.11, "percent_on_the_guest": 56}}, "0": {"nearest_atoms_Å": {"O": [2.08, 2.08, 2.15, 2.15, 2.15, 2.16]}, "guest_off_its_site_Å": 0.0, "largest_move_of_a_host_atom_Å": 0.26, "the_cell's_moment_μB": 1, "moment_on_the_guest_μB": 0.7, "highest_filled_orbital": {"eV": 5.77, "percent_on_the_guest": 64}, "lowest_empty_orbital": {"eV": 9.61, "percent_on_the_guest": 38}}, "-1": {"nearest_atoms_Å": {"O": [2.17, 2.17, 2.18, 2.18, 2.26, 2.27]}, "guest_off_its_site_Å": 0.07, "largest_move_of_a_host_atom_Å": 0.44, "the_cell's_moment_μB": 2, "moment_on_the_guest_μB": 1.25, "highest_filled_orbital": {"eV": 6.46, "percent_on_the_guest": 51}, "lowest_empty_orbital": {"eV": 9.91, "percent_on_the_guest": 11}}, "-2": {"nearest_atoms_Å": {"O": [2.23, 2.23, 2.26, 2.26, 2.26, 2.3]}, "guest_off_its_site_Å": 0.26, "largest_move_of_a_host_atom_Å": 0.57, "the_cell's_moment_μB": 3, "moment_on_the_guest_μB": 1.62, "highest_filled_orbital": {"eV": 6.65, "percent_on_the_guest": 59}, "lowest_empty_orbital": {"eV": 10.0, "percent_on_the_guest": 10}}}}}, "structure": {"host": {"relaxed_in": "r²SCAN", "relaxed_by": "our DFT code", "origin_choice": 2, "cell": {"a": 8.085}, "sites": [["Mg", "8a", 0.125, 0.125, 0.125], ["Al", "16d", 0.5, 0.5, 0.5], ["O", "32e", 0.2636, 0.2636, 0.2636]], "starting_structure": "a measured one from the Crystallography Open Database"}, "defect_in_r²SCAN": {"supercell_vectors_Å": [[-8.085, -4.042, 4.042], [-4.042, 4.042, 8.085], [-4.042, 8.085, -4.042]], "the_16_nearest_atoms_from_the_guest_by_charge_Å": {"+1": [["O", 2.05, 0.15, 0.15], ["O", -0.15, -0.15, -2.05], ["O", 0.15, 0.15, 2.05], ["O", -2.05, -0.15, -0.15], ["O", 0.15, 2.05, 0.15], ["O", -0.15, -2.05, -0.15], ["Al", 2.09, 0.03, 2.09], ["Al", -2.09, -0.03, -2.09], ["Al", -0.03, -2.09, -2.1], ["Al", -2.1, -2.09, -0.03], ["Al", 0.03, 2.09, 2.1], ["Al", 2.1, 2.09, 0.03], ["O", -1.93, -1.93, -1.93], ["O", 1.93, 1.93, 1.93], ["Mg", 1.03, -3.07, 1.03], ["Mg", -1.03, 3.07, -1.03]], "0": [["O", -2.11, -0.19, -0.16], ["O", 2.11, 0.21, 0.15], ["O", -0.16, -0.21, -2.14], ["O", 0.16, 0.23, 2.14], ["O", -0.21, -2.15, -0.23], ["O", 0.21, 2.16, 0.23], ["Al", -2.07, -0.03, -2.08], ["Al", 2.07, 0.05, 2.08], ["Al", -2.1, -2.09, -0.06], ["Al", -0.05, -2.09, -2.11], ["Al", 2.1, 2.11, 0.05], ["Al", 0.05, 2.11, 2.11], ["Mg", 1.01, -3.02, 1.01], ["Mg", -1.0, 3.04, -1.01], ["Mg", -1.01, -1.02, 3.05], ["Mg", 1.01, 1.03, -3.06]], "-1": [["O", 0.2, 0.33, 2.15], ["O", 2.16, 0.33, 0.19], ["O", -2.18, -0.2, -0.24], ["O", -0.23, -0.2, -2.18], ["O", -0.31, -2.23, -0.32], ["O", 0.23, 2.28, 0.22], ["Al", 2.07, 0.15, 2.06], ["Al", -2.14, -2.06, -0.1], ["Al", -0.09, -2.06, -2.15], ["Al", -2.11, -0.02, -2.11], ["Al", 0.04, 2.18, 2.07], ["Al", 2.07, 2.18, 0.03], ["Mg", 0.96, -2.93, 0.96], ["Mg", -1.0, -0.96, 2.95], ["Mg", 2.97, -0.96, -1.01], ["Mg", -3.03, 1.07, 0.95]]}}}, "notes": {"on all the methods": ["Charges from +1 to −3 were calculated, in a supercell of 84 atoms whose images lie 9.9 Å apart. There, at one mean-value k-point, away from Γ, VASP relaxed 50 defect structures with PBEsol, and then, with r²SCAN, the best at each charge that the defect held. A relaxation stops, often at its first step in the second functional, once it is predicted to gain under 4 meV more in the first or 8 meV in the second (16 after its first step), and that gain is counted. One that runs out of steps may have up to 50 meV left. The size correction (after Kumagai and Oba) uses a static permittivity of 8.0. Of the structures in PBEsol, 24 began from random distortions, at charges of +1, 0, −1 and −2. Where PBEsol left other forms near the best there, the lowest few were relaxed in r²SCAN too. Last, three in PBEsol began from the best structure of a nearby charge. That stage found no clearly lower state that is counted. Since the first supercell's size can decide between close structures, one more of them, at a charge of −1, was relaxed in r²SCAN in a larger one too. No clearly lower state came of that.", "Only the nearest neighbours are listed, so longer bonds may be left out.", "Every value leaves out spin–orbit coupling, which in r²SCAN hardly changes the host's gap.", "The host was relaxed with its symmetry kept. On a coarser k-mesh that both codes took, VASP's gap with the supercell's PAW files differs from our DFT code's in HSE06 by −0.018 eV (−0.3%), and in DD-RSH-CAM by −0.079 eV (−0.9%). The conduction-band bottom is set by our DFT code's gap, so depths below it from VASP's cells would change by as much against VASP's own.", "DD-RSH-CAM's share of exact exchange comes from the electronic permittivity in r²SCAN, and wasn't made self-consistent. Fitted to the screening in the random-phase approximation on r²SCAN's bands, its inverse range is 1.50 Å⁻¹.", "The search can still miss a lower structure. In 91 settled defects of a random sample, twelve further random starting structures at each charge that they held lowered the least energy at some Fermi level by over 0.1 eV in 11, in r²SCAN's first supercell. The median of those falls was 0.4 eV (17% of the gap), and the largest 1.9 eV. Counting unstable charges too, 27 of 424 states fell by over 0.1 eV. This record's values include no such further random structures.", "To scale any error here, 0.1 eV is 1.4% of this crystal's gap in HSE06. The tests and other runs of ours that the methods' notes cite mostly used earlier builds of the programs."], "on r²SCAN": ["Aligned by the mean electrostatic potential, HSE06's valence-band top lies 0.86 eV below r²SCAN's, and its conduction-band bottom 0.11 eV above r²SCAN's, whose gap is 6.20 eV with the supercell's settings. Unless it is said below, a deep level stays put while those edges move, so its depth changes by that edge's shift.", "With r²SCAN, VASP also relaxed the states that are stable or nearly so in a larger supercell, of 182 atoms whose images lie 12.8 Å apart, and corrected them likewise. That changed their energies by −0.09 eV at +1, −0.11 eV at 0, −0.18 eV at −1 and −0.30 eV at −2. The results include those changes, while the structures and the relaxation that follows a capture are the first cell's. Any other charge takes the change of the nearest one that was repeated. Counting from the valence-band top, the first cell alone gave (+1/0) at 5.83 eV; (0/−1) at 6.75 eV.", "At a charge of +1, it has 6 O at 2.06 Å, where Al had 6 O at 1.92 Å. At a charge of 0, with one unpaired electron and 85% of the atoms' spin on one Zr, it has 6 O at 2.12 to 2.18 Å, where Al had 6 O at 1.92 Å. At a charge of −1, with two unpaired electrons and 82% of the atoms' spin on one Zr, it has 6 O at 2.19 to 2.30 Å, where Al had 6 O at 1.92 Å.", "At a charge of 0 the defect can capture a hole from the valence-band top, which frees 5.80 eV. Of that relaxation, 0.47 eV is the correction for the cell's size, mostly for the ions' polarisation beyond it. The motion and its forces are only those within the cell. By the forces that set off that motion, the phonons' mean energy is 79 meV, and so the Huang–Rhys factor is 17. That makes the band 0.77 eV wide at half its height in the cold, and 0.81 eV at 300 K. The two states' parabolas cross 3.7 eV up, which is the classical barrier to capture without light. Any error in HSE06's gap passes into these energies. Stiff modes rule the phonons' mean energy, so the Huang–Rhys factor is a lower bound. This isn't the light of a transition within Zr's own d or f shells, which wasn't calculated. The hole is taken from its band's edge, though by this method it first traps itself in this crystal, by 0.67 eV, which would lower the zero-phonon line by as much. In our tests of an earlier version of this method in GaN, emission peaks were 0.15 to 0.9 eV too low, or 4 to 26% of its gap.", "Where Zr has a partly filled d or f shell, its levels are less sure, since r²SCAN misplaces such a shell.", "With the Fermi level at the valence-band top, the formation energy is 25.31 eV at a charge of −3. By these runs that charge is never stable, and in a larger cell the defect may not keep it.", "O₂ is taken as no richer than at 1000 K and 1 bar, and all else is at 0 K. With the Fermi level less than 3.06 eV above the valence-band top its energy is below zero, so it would form until it had pushed the Fermi level back.", "HSE06 often makes so wide a gap too narrow, by a few tenths of an eV or, in the widest, by over 2 eV, so levels may lie further from one edge or both than is given, and one just inside the true gap may be missed. The edges' error also passes into the formation energies of charged states, and of those with a shallow or localised carrier.", "The chemical potentials rest on energies at 0 K in r²SCAN, by our DFT code, of the elements, the host and any competing phases, each relaxed within its symmetry and searched for lower magnetic states in small cells. Those phases were picked from lists of known and predicted crystals by earlier calculations and learned potentials' estimates, so one may have been missed. Unmeasured cells that seem to be only the host with a little of the guest weren't counted."], "on HSE06": ["Our DFT code then relaxed the perfect cell and five of the defect's structures in HSE06, on the same lattice. The perfect cell's atoms hardly moved. The valence-band top and the gap of 7.18 eV are HSE06's by our DFT code for the crystal's own cell, whose atoms were relaxed likewise, but on a k-mesh and with its symmetry kept. That hardly changed the gap.", "At each structure's end our DFT code searched for a lower electronic state, with the net spin free. The atoms were held in that search, so it can miss a state that is lower only once they have moved. For the states that count it found none more than 0.03 eV lower.", "With r²SCAN, VASP also relaxed the states that are stable or nearly so in a larger supercell, of 182 atoms whose images lie 12.8 Å apart, and corrected them likewise. That changed their energies by −0.09 eV at +1, −0.11 eV at 0, −0.18 eV at −1 and −0.30 eV at −2. HSE06 wasn't run in that cell, and its energies at those charges are given the same changes. Any other charge takes the change of the nearest one that was repeated.", "As the Fermi level rises through the gap, the defect's charge goes from +1 to 0, then −1. (+1/0) lies 5.73 eV above the valence-band top and 1.45 eV below the conduction-band bottom. (0/−1) lies 6.69 eV above the valence-band top and 0.49 eV below the conduction-band bottom.", "Counting from the valence-band top, the study from r²SCAN's energies, in the same gap, has (+1/0) at 5.80 eV; (0/−1) at 6.68 eV.", "At a charge of +1, it has 6 O at 2.05 Å, where Al had 6 O at 1.92 Å. At a charge of 0, with one unpaired electron and 68% of the atoms' spin on one Zr, it has 6 O at 2.09 to 2.16 Å, where Al had 6 O at 1.92 Å. At a charge of −1, with two unpaired electrons and 61% of the atoms' spin on one Zr, it has 6 O at 2.17 to 2.27 Å, where Al had 6 O at 1.92 Å.", "The defect's own relaxation in HSE06 gained 0.01 eV at +1, 0.05 eV at 0, 0.03 eV at −1, 0.01 eV at −2 and 0.01 eV at −3.", "At a charge of 0 the defect can capture a hole from the valence-band top, which frees 5.73 eV. The atoms then move, by 1.3 amu^½ Å in mass-weighted distance, and give 1.23 eV to phonons, so the emission peaks at 4.50 eV. Of that relaxation, 0.47 eV is the correction for the cell's size, mostly for the ions' polarisation beyond it. The motion and its forces are only those within the cell. By the forces that set off that motion, the phonons' mean energy is 79 meV, and so the Huang–Rhys factor is 16. That makes the band 0.73 eV wide at half its height in the cold, and 0.77 eV at 300 K. The two states' parabolas cross 4.1 eV up, which is the classical barrier to capture without light. Any error in HSE06's gap passes into these energies. Stiff modes rule the phonons' mean energy, so the Huang–Rhys factor is a lower bound. This isn't the light of a transition within Zr's own d or f shells, which wasn't calculated. This hybrid's light, as it's calculated here, wasn't checked against measurement.", "Where Zr has a partly filled d or f shell, its levels are less sure, since its starting structures and spins come from semilocal functionals, and a hybrid too can misplace such a shell.", "HSE06 often makes so wide a gap too narrow, by a few tenths of an eV or, in the widest, by over 2 eV, so levels may lie further from one edge or both than is given, and one just inside the true gap may be missed."], "on DD-RSH-CAM": ["Our DFT code then relaxed the perfect cell and five of the defect's structures in DD-RSH-CAM, on the same lattice. The perfect cell's atoms moved by up to 0.01 Å, which gained 0.05 eV, and the defect's structures were given the same moves beforehand. The valence-band top and the gap of 9.24 eV are DD-RSH-CAM's by our DFT code for the crystal's own cell, whose atoms were relaxed likewise, but on a k-mesh and with its symmetry kept. That narrowed the gap by 0.02 eV. DD-RSH-CAM's share of exact exchange falls from 100% at short range to 34% at long range, which is the inverse of the crystal's electronic permittivity, and is half way between at 0.3 Å.", "At each structure's end our DFT code searched for a lower electronic state, with the net spin free. The atoms were held in that search, so it can miss a state that is lower only once they have moved. For the states that count it found none more than 0.03 eV lower.", "With r²SCAN, VASP also relaxed the states that are stable or nearly so in a larger supercell, of 182 atoms whose images lie 12.8 Å apart, and corrected them likewise. That changed their energies by −0.09 eV at +1, −0.11 eV at 0, −0.18 eV at −1 and −0.30 eV at −2. DD-RSH-CAM wasn't run in that cell, and its energies at those charges are given the same changes. Any other charge takes the change of the nearest one that was repeated.", "As the Fermi level rises through the gap, the defect's charge goes from +1 to 0, then −1, then −2. (+1/0) lies 7.12 eV above the valence-band top and 2.11 eV below the conduction-band bottom. (0/−1) lies 8.19 eV above the valence-band top and 1.05 eV below the conduction-band bottom. (−1/−2) lies 8.83 eV above the valence-band top and 0.40 eV below the conduction-band bottom.", "Counting from the valence-band top, the study from r²SCAN's energies, in HSE06's gap of 7.2 eV, has (+1/0) at 5.80 eV; (0/−1) at 6.68 eV. That puts (+1/0) 1.38 eV and (0/−1) 0.50 eV below HSE06's conduction-band bottom.", "At a charge of +1, it has 6 O at 2.05 Å, where Al had 6 O at 1.91 Å. At a charge of 0, with one unpaired electron and 70% of the atoms' spin on one Zr, it has 6 O at 2.08 to 2.16 Å, where Al had 6 O at 1.91 Å. At a charge of −1, with two unpaired electrons and 63% of the atoms' spin on one Zr, it has 6 O at 2.17 to 2.27 Å, where Al had 6 O at 1.91 Å. At a charge of −2, with three unpaired electrons and 54% of the atoms' spin on one Zr, it has 6 O at 2.23 to 2.30 Å, where Al had 6 O at 1.91 Å, and lies 0.3 Å off the site.", "The defect's own relaxation in DD-RSH-CAM gained 0.01 eV at +1, 0.06 eV at 0, 0.03 eV at −1, 0.01 eV at −2 and 0.03 eV at −3.", "At a charge of 0 the defect can capture a hole from the valence-band top, which frees 7.12 eV. The atoms then move, by 1.3 amu^½ Å in mass-weighted distance, and give 1.30 eV to phonons, so the emission peaks at 5.82 eV. Of that relaxation, 0.48 eV is the correction for the cell's size, mostly for the ions' polarisation beyond it. The motion and its forces are only those within the cell. By the forces that set off that motion, the phonons' mean energy is 81 meV, and so the Huang–Rhys factor is 16. That makes the band 0.77 eV wide at half its height in the cold, and 0.80 eV at 300 K. The two states' parabolas cross 6.5 eV up, which is the classical barrier to capture without light. Any error in DD-RSH-CAM's gap passes into these energies. Stiff modes rule the phonons' mean energy, so the Huang–Rhys factor is a lower bound. This isn't the light of a transition within Zr's own d or f shells, which wasn't calculated. This hybrid's light, as it's calculated here, wasn't checked against measurement.", "Where Zr has a partly filled d or f shell, its levels are less sure, since its starting structures and spins come from semilocal functionals, and a hybrid too can misplace such a shell.", "In our tests on oxides of Zn, Cd or main-group metals, DD-RSH-CAM's gap was usually wider than the measured one, in nine of them by 0.7 eV on average. So this gap may be too wide, and levels may lie nearer one edge or both than is given."]}, "run_times": ["HSE06 single point, with a search for lower states, in our DFT code, 2 runs (84 atoms): 91 to 163 s each on 8 vCPUs (AMD EPYC).", "HSE06 relaxation, with a search for lower states, in our DFT code, 6 runs (84 atoms): 75 to 1,518 s each on 8 vCPUs (AMD EPYC, Intel Xeon).", "HSE06 band edges of the host in our DFT code (14 atoms): 12 s on 16 vCPUs (AMD EPYC).", "HSE06 relaxation of the host's own cell in our DFT code (14 atoms): 20 s on 8 vCPUs (AMD EPYC).", "HSE06 band edges of the host in our DFT code (14 atoms): 80 s on 8 vCPUs (Intel Xeon).", "DD-RSH-CAM single point, with a search for lower states, in our DFT code, 2 runs (84 atoms): 161 to 335 s each on 8 vCPUs (AMD EPYC).", "DD-RSH-CAM relaxation, with a search for lower states, in our DFT code, 6 runs (84 atoms): 305 to 4,378 s each on 8 vCPUs (AMD EPYC, Intel Xeon).", "DD-RSH-CAM band edges of the host in our DFT code (14 atoms): 18 s on 16 vCPUs (AMD EPYC).", "DD-RSH-CAM relaxation of the host's own cell in our DFT code (14 atoms): 108 s on 8 vCPUs (Intel Xeon).", "DD-RSH-CAM band edges of the host in our DFT code (14 atoms): 52 s on 8 vCPUs (AMD EPYC).", "HSE06 single point of a reference in our DFT code, 2 runs (1 to 2 atoms): 11 to 41 s each on 8 vCPUs (AMD EPYC).", "r²SCAN single point, with a search for lower states, in our DFT code, 4 runs (84 atoms): 33 to 226 s each on 8 vCPUs (AMD EPYC, Intel Xeon).", "r²SCAN single point of a reference in our DFT code, 2 runs (1 to 2 atoms): 3 to 8 s each on 8 vCPUs (AMD EPYC).", "G₀W₀ of the host in our DFT code (14 atoms): 7 s on 16 vCPUs (AMD EPYC).", "G₀W₀ of a doped supercell in our DFT code (84 atoms): 99 s on 16 vCPUs (AMD EPYC)."]}